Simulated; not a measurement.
{"film": "amorphous In–Ga–Zn oxide (In:Ga:Zn = 10:1:1)", "defect": "one added H", "method": "Plane-wave PAW DFT in VASP 6.6.1, with the potentials In_d, Ga_d_GW, Zn, O and H, at 450 eV, in a periodic amorphous cell of about 72 metal atoms, made self-consistent at the one k-point (¼, ¼, ¼). Each run begins with a rough one in PBEsol, which in a charged cell gives a BRMIX warning, as it starts from neutral atoms. Every run is a single point at a structure that r²SCAN relaxed in our DFT code, in a cell that a learned potential had quenched. A defect's structure is a minimum from a search about one site. It needn't be the lowest there, nor its charge the stable one. The cell has one defect for about 100 O, and a uniform background cancels any charge. Its O are matched to the perfect film's by the least movement, which also names any vacant site, and a distance from the defect is from the nearest of that site and its H. r²SCAN and LAK are meta-GGAs, and HSE06 is a screened hybrid. A quadrupole coupling, as NMR sees it, is C_Q = eQV_zz/h, where V_zz is the largest principal value in size of the electric field gradient at the nucleus, with the atoms at rest and no spin. η is that tensor's asymmetry, from 0 to 1, and near 1 the sign of C_Q means little. Q is 2.85783 for ²H, −25.58 for ¹⁷O, 772 for ¹¹⁵In, 107 for ⁷¹Ga and 122 for ⁶⁷Zn, in mb (Pyykkö, Mol. Phys. 116, 1328, 2018), the last good to 8%. The cores are frozen, so their polarisation is left out. The atoms described are any H, any hydroxyl's O, the nearest metal to any H on metal and, where electrons are trapped, the nearby metal or pair of metals whose spheres gain most s electrons in r²SCAN. Beside an H, those must also match the metals that hold the electrons in our DFT code. If that leaves no O or no metal, the most changed one is added, which is that within 4 Å whose 1s level the defect moves most, up or down. In, Ga and Zn count as bonded to O within 2.65, 2.35 and 2.5 Å, and to H within 2.45, 2.2 and 2.25, and H to O within 1.3.", "film's_making": "The film is modelled by 7 cubic, periodic and stoichiometric cells of 177 atoms, with no surface and no hydrogen of their own. A learned potential cooled each from a melt, at 30 K/ps from 1,900 to 700 K, at no pressure. Most compositions were cooled more slowly, but those like this one then tend to crystallise. 1 more of this film's cells was dropped for beginning to crystallise. r²SCAN relaxed the cells to zero pressure, though a cube keeps a shear stress of about 1 GPa, and aged them: it put a vacancy (neutral, and +2) or a proton at each O, or a hydride beside each metal atom, relaxed, undid that and relaxed again, and kept any form that was over 0.04 eV lower with no O–O or metal–metal bond. A wider search can still find lower ones. A sputtered or ALD film isn't made so, and its structure may differ.", "known_errors": "Against PySCF's r²SCAN with all electrons in 11 small molecules, the gradients at In, Ga and Zn were on average 10 to 12% too small with the usual potentials, and 2 to 4% with semicore ones, which free the next s and p shells. With either they were about 4% too small at O, and 3% too large at H. In four cells of amorphous InGaZnO₄, semicore potentials raised In's by 10%, Ga's by 9% and Zn's by 4%. No value here is corrected for that. In five defects' cells with the usual potentials, a cutoff of 600 eV or four k-points moved an element's in r²SCAN by under 1% on average. No larger cell was tried, and no second code has repeated a film.", "lab_check": "Against seven measured couplings of Zn, Ga and O in crystalline oxides and hydroxides, r²SCAN's median miss was 20%, which misses our bar of 15%, LAK's 20% and HSE06's 18%. r²SCAN's were 20 to 26% too small at three Ga, 43% at the one Zn, and up to 17% too large at three O. With semicore potentials, which we tried afterwards, its median miss was 18%. We found none at In or H, or in a film.", "series": "Quadrupole couplings: added H atoms in amorphous In–Ga–Zn oxide (In:Ga:Zn = 10:1:1)", "cell": {"name": "cell 3, site 150", "atoms_with_no_defect": "In60 Ga6 Zn6 O105", "side_Å": 13.24, "film's_density_g/cm³": 6.57}, "charge": "−1", "hydrogen_is": "H on metal", "atoms_within_4_Å_of_the_defect_or_described_below,_by_their_numbers_in_this_cell,_xyz_in_Å": "H 177: 0.00 0.00 0.00; In 13: 1.02 -0.20 1.51; In 23: -0.61 -0.70 -1.66; O 146: 0.39 1.20 -2.19; O 86: -0.29 1.45 2.09; O 77: -2.24 -1.41 -0.39; O 82: 0.87 -2.15 -1.64; O 154: -0.42 -1.46 2.51; O 150: 2.52 -1.40 0.79; Ga 65: -1.79 -2.10 1.35; O 138: -2.21 2.31 0.24; O 88: 0.22 3.27 -0.50; Ga 64: -0.56 3.05 1.23; In 44: -1.33 2.47 -1.83; O 118: 3.22 0.94 -0.83; Zn 70: 2.78 -1.68 -1.18; In 37: 2.04 2.53 -1.35; O 134: -2.79 -0.41 2.16; O 145: -2.42 0.70 -2.53; O 124: 2.51 1.13 2.33; In 51: -3.53 0.75 0.71; In 49: -1.40 0.46 3.51; O 95: -0.27 -0.78 -3.81; O 102: -1.12 -3.73 0.58", "about_this_form": ["The perfect film here is a lower form of the cell, to which the search for this defect led.", "This form came from a search for H on metal, which usually isn't the lowest at this charge: in r²SCAN a hydroxyl beside a metal–metal bond is often lower.", "The film doesn't go back once this defect is undone, so its changes include a lasting rearrangement."], "nuclei": [{"nucleus": "²H of atom 177", "is": "an H on metal", "neighbours_(and_how_many_O_each_metal_has)": "In at 1.84 Å (4 O), In at 1.90 Å (5 O); nearest O at 2.52 and 2.56 Å", "C_Q_MHz": {"r²SCAN": 0.075, "LAK": 0.078, "HSE06": 0.077}, "η": {"r²SCAN": 0.09, "LAK": 0.09, "HSE06": 0.09}}, {"nucleus": "¹⁷O of atom 95", "is": "the most changed O within 4 Å", "neighbours_(and_how_many_O_each_metal_has)": "In at 2.05 Å (5 O), In at 2.17 Å (5 O), In at 2.18 Å (6 O), In at 2.26 Å (6 O)", "from_the_defect_Å": 3.9, "in_the_perfect_film": "In at 2.11 Å (5 O), In at 2.12 Å (5 O), In at 2.17 Å (5 O), In at 2.21 Å (6 O)", "moved_from_there_Å": 0.09, "in_the_perfect_film_in_r²SCAN": {"C_Q_MHz": 1.97, "η": 0.17}, "C_Q_MHz": {"r²SCAN": -1.9, "LAK": -1.74, "HSE06": -2.02}, "η": {"r²SCAN": 0.76, "LAK": 0.9, "HSE06": 0.71}}, {"nucleus": "¹¹⁵In of atom 13", "is": "the nearest metal to an H on metal", "neighbours": "O at 2.05, 2.15, 2.16 and 2.18 Å; H at 1.84 Å; nearest metal In at 3.21 Å", "from_the_defect_Å": 1.84, "in_the_perfect_film": "O at 2.04, 2.15, 2.16, 2.17 and 2.29 Å; nearest metal In at 3.16 Å", "moved_from_there_Å": 0.62, "in_the_perfect_film_in_r²SCAN": {"C_Q_MHz": -280, "η": 0.17}, "C_Q_MHz": {"r²SCAN": 208, "LAK": 207, "HSE06": 219}, "η": {"r²SCAN": 0.8, "LAK": 0.8, "HSE06": 0.82}}], "other_atoms_within_4_Å": {"columns": "the atom (and its neighbours), its distance from the defect in Å, C_Q in MHz in the perfect film in r²SCAN, the same here in r²SCAN, LAK and HSE06, and η here in r²SCAN", "rows": ["In 23 (5 O and 1 H, was 5 O) 1.90 -131 144 140 153 0.40", "O 146 (In4, was In3) 2.52 4.70 3.13 2.93 3.31 0.53", "O 86 (In2Ga, was In3Ga) 2.56 4.79 5.85 5.59 5.98 0.48", "O 77 (In2Ga) 2.67 4.94 4.55 4.29 4.76 0.21", "O 82 (In2Zn) 2.84 4.89 5.27 4.90 5.52 0.07", "O 154 (In3Ga, was In2Ga) 2.93 3.92 3.17 3.04 3.23 0.85", "O 150 (In2Zn) 2.99 4.95 5.33 4.92 5.57 0.27", "Ga 65 (5 O) 3.07 -12.5 -9.1 -9.1 -9.4 0.51", "O 138 (In3Ga) 3.21 -2.46 -2.43 2.31 -2.58 0.95", "O 88 (In3Ga) 3.32 -1.89 -2.49 -2.43 -2.54 0.67", "Ga 64 (5 O) 3.34 22.7 21.2 21.3 21.8 0.87", "In 44 (6 O) 3.35 243 -142 -140 -149 0.91", "O 118 (In3) 3.45 2.58 2.60 2.40 2.79 0.22", "Zn 70 (5 O) 3.46 13.3 13.9 14.3 14.2 0.25", "In 37 (6 O, was 5 O) 3.52 215 -103 -103 -109 0.72", "O 134 (In3Ga) 3.55 -2.69 -1.90 -1.74 -2.07 0.66", "O 145 (In4) 3.57 2.85 2.64 2.51 2.77 0.74", "O 124 (In4) 3.61 -0.79 1.26 1.18 1.32 0.87", "In 51 (4 O) 3.68 -181 161 161 170 0.61", "In 49 (6 O) 3.80 190 360 358 376 0.80", "O 102 (In2GaZn) 3.94 2.40 -2.95 -2.82 -3.06 0.79"]}, "run_times": ["r²SCAN ground state, with core levels and field gradients, in VASP, 2 runs (177 to 178 atoms): 689 to 966 s each on 16 vCPUs (AMD EPYC, Intel Xeon).", "LAK ground state, with core levels and field gradients, in VASP (178 atoms): 863 s on 16 vCPUs (Intel Xeon).", "HSE06 ground state, with core levels and field gradients, in VASP (178 atoms): 3,583 s on 16 vCPUs (AMD EPYC)."]}